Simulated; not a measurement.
{"formula": "V4O3F9", "space_group": "P1", "property": "electric field gradients and quadrupole couplings", "method": {"name": "r²SCAN+U (U = 1 eV on V)", "program": "dft", "known_error": "In our tests on 74 crystals, none a known magnet or with a U, 83 quadrupole couplings lay typically 10% from the measured ones, but small ones can be far off, and in four salts with nearly degenerate d orbitals Fe's Mössbauer splittings were mostly 1.6 to 3 times too large."}, "notes": ["The gradients are for atoms at rest. Vzz is the tensor's principal value of largest size. A coupling is the size of eQVzz/h, for the isotope's tabulated quadrupole moment Q (Stone, IAEA, INDC(NDS)-0833, 2021). A site's number counts its element's sites in the structure's order.", "The gradients are those of the magnetic state, whose order, uneven filling of the orbitals or slight distortion can give a site a gradient or an asymmetry that the structure's symmetry forbids. Where it makes a site's atoms differ, the largest is given. An NQR line leaves out the hyperfine field of that order, which would split it.", "The remaining notes are on the crystal's structure and ground state.", "In our tests on five chlorides and bromides, the gap in r²SCAN with a U was up to 1.5 eV too narrow. We have tested no fluoride, whose gap may be several eV too narrow.", "r²SCAN+U can choose the wrong magnetic order, or give one to a crystal that really has none."], "caution": "Some of these results are doubtful; see the notes after them.", "structure": {"cell": {"a": 5.124, "b": 5.29, "c": 17.064, "alpha": 89.1, "beta": 81.83, "gamma": 61.17}, "sites": [["V", "1a", 0, 0, 0], ["V", "1a", 0.0147, 0.5127, 0.5066], ["V", "1a", 0.2263, 0.4231, 0.1251], ["V", "1a", 0.2473, 0.8662, 0.6316], ["V", "1a", 0.4726, 0.796, 0.2567], ["V", "1a", 0.506, 0.2391, 0.7625], ["V", "1a", 0.7571, 0.6554, 0.8822], ["V", "1a", 0.7851, 0.1598, 0.3807], ["O", "1a", 0.0506, 0.6969, 0.0711], ["O", "1a", 0.114, 0.977, 0.2952], ["O", "1a", 0.1143, 0.6843, 0.5909], ["O", "1a", 0.5434, 0.9726, 0.8187], ["O", "1a", 0.9114, 0.3444, 0.4236], ["O", "1a", 0.9371, 0.8458, 0.9256], ["F", "1a", 0.04, 0.2099, 0.5726], ["F", "1a", 0.0758, 0.4882, 0.7933], ["F", "1a", 0.0825, 0.1756, 0.0905], ["F", "1a", 0.4292, 0.1029, 0.6703], ["F", "1a", 0.4305, 0.2865, 0.4641], ["F", "1a", 0.4376, 0.8015, 0.971], ["F", "1a", 0.4382, 0.5969, 0.1685], ["F", "1a", 0.4778, 0.0837, 0.1876], ["F", "1a", 0.4803, 0.5773, 0.6996], ["F", "1a", 0.543, 0.4531, 0.3153], ["F", "1a", 0.584, 0.23, 0.0436], ["F", "1a", 0.5796, 0.4412, 0.8452], ["F", "1a", 0.597, 0.7368, 0.5487], ["F", "1a", 0.6122, 0.9299, 0.3369], ["F", "1a", 0.9237, 0.5541, 0.2169], ["F", "1a", 0.9345, 0.0623, 0.7208], ["F", "1a", 0.986, 0.8178, 0.441], ["F", "1a", 0.9938, 0.321, 0.9444]], "relaxed_in": "r²SCAN+U (U = 1 eV on V)", "starting_structure": "a calculated one from the Materials Project"}, "values": {"sites": {"V1": {"Vzz_1e21_V_per_m2": -3.96, "asymmetry": 0.09, "Vzz_axis": "at 87° to its shortest bond (to O)", "isotope": "51V", "quadrupole_coupling_size_MHz": 4.98, "highest_NQR_line_MHz": 1.07}, "V2": {"Vzz_1e21_V_per_m2": -12.4, "asymmetry": 0.02, "Vzz_axis": "towards a neighbouring O", "isotope": "51V", "quadrupole_coupling_size_MHz": 15.6, "highest_NQR_line_MHz": 3.34}, "V3": {"Vzz_1e21_V_per_m2": 1.56, "asymmetry": 0.26, "Vzz_axis": "towards a neighbouring O", "isotope": "51V", "quadrupole_coupling_size_MHz": 1.96, "highest_NQR_line_MHz": 0.416}, "V4": {"Vzz_1e21_V_per_m2": 0.91, "asymmetry": 0.66, "Vzz_axis": "at 18° to its shortest bond (to O)", "isotope": "51V", "quadrupole_coupling_size_MHz": 1.14, "highest_NQR_line_MHz": 0.233}, "V5": {"Vzz_1e21_V_per_m2": 2.44, "asymmetry": 0.08, "Vzz_axis": "towards a neighbouring O", "isotope": "51V", "quadrupole_coupling_size_MHz": 3.07, "highest_NQR_line_MHz": 0.658}, "V6": {"Vzz_1e21_V_per_m2": -1.01, "asymmetry": 0.68, "Vzz_axis": "at 83° to its shortest bond (to O)", "isotope": "51V", "quadrupole_coupling_size_MHz": 1.27, "highest_NQR_line_MHz": 0.26}, "V7": {"Vzz_1e21_V_per_m2": -9.4, "asymmetry": 0.26, "Vzz_axis": "at 75° to its shortest bond (to O)", "isotope": "51V", "quadrupole_coupling_size_MHz": 11.8, "highest_NQR_line_MHz": 2.51}, "V8": {"Vzz_1e21_V_per_m2": -1.3, "asymmetry": 0.79, "Vzz_axis": "at 68° to its shortest bond (to O)", "isotope": "51V", "quadrupole_coupling_size_MHz": 1.63, "highest_NQR_line_MHz": 0.326}, "O1": {"Vzz_1e21_V_per_m2": 1.07, "asymmetry": 0.68, "isotope": "17O", "quadrupole_coupling_size_MHz": 0.661, "highest_NQR_line_MHz": 0.184}, "O2": {"Vzz_1e21_V_per_m2": 1.18, "asymmetry": 0.98, "isotope": "17O", "quadrupole_coupling_size_MHz": 0.733, "highest_NQR_line_MHz": 0.194}, "O3": {"Vzz_1e21_V_per_m2": -0.27, "asymmetry": 0.94, "isotope": "17O", "quadrupole_coupling_size_MHz": 0.166, "highest_NQR_line_MHz": 0.044}, "O4": {"Vzz_1e21_V_per_m2": 0.47, "asymmetry": 0.56, "isotope": "17O", "quadrupole_coupling_size_MHz": 0.291, "highest_NQR_line_MHz": 0.083}, "O5": {"Vzz_1e21_V_per_m2": -0.42, "asymmetry": 0.47, "isotope": "17O", "quadrupole_coupling_size_MHz": 0.263, "highest_NQR_line_MHz": 0.076}, "O6": {"Vzz_1e21_V_per_m2": -1.02, "asymmetry": 0.1, "isotope": "17O", "quadrupole_coupling_size_MHz": 0.631, "highest_NQR_line_MHz": 0.189}, "F1": {"Vzz_1e21_V_per_m2": 11.7, "asymmetry": 0.33}, "F2": {"Vzz_1e21_V_per_m2": 10.7, "asymmetry": 0.07}, "F3": {"Vzz_1e21_V_per_m2": 10.9, "asymmetry": 0.14}, "F4": {"Vzz_1e21_V_per_m2": 10.3, "asymmetry": 0.25}, "F5": {"Vzz_1e21_V_per_m2": 11.5, "asymmetry": 0.34}, "F6": {"Vzz_1e21_V_per_m2": 10.8, "asymmetry": 0.26}, "F7": {"Vzz_1e21_V_per_m2": 12.1, "asymmetry": 0.21}, "F8": {"Vzz_1e21_V_per_m2": 10.7, "asymmetry": 0.24}, "F9": {"Vzz_1e21_V_per_m2": 10.4, "asymmetry": 0.22}, "F10": {"Vzz_1e21_V_per_m2": 12.2, "asymmetry": 0.22}, "F11": {"Vzz_1e21_V_per_m2": 12.8, "asymmetry": 0.14}, "F12": {"Vzz_1e21_V_per_m2": 11.1, "asymmetry": 0.27}, "F13": {"Vzz_1e21_V_per_m2": 11.7, "asymmetry": 0.3}, "F14": {"Vzz_1e21_V_per_m2": 10.9, "asymmetry": 0.06}, "F15": {"Vzz_1e21_V_per_m2": 10.6, "asymmetry": 0.26}, "F16": {"Vzz_1e21_V_per_m2": 11.8, "asymmetry": 0.23}, "F17": {"Vzz_1e21_V_per_m2": 11.8, "asymmetry": 0.31}, "F18": {"Vzz_1e21_V_per_m2": 11.1, "asymmetry": 0.17}}}, "ground_state": {"method": "r²SCAN+U", "program": "dft", "energy_above_hull_meV_per_atom": 1, "magnetic_order": "ferromagnetic", "kind_of_order_is_decided_in_this_method": false}, "notes_on_the_results": {"notes": ["By Löwdin's projections, V1's d orbitals hold 3.07 electrons, and dxy + dx²−y² − (dxz + dyz)/2 − dz² is −0.31, with z along the axis of Vzz; V2's d orbitals hold 3.08 electrons, and dxy + dx²−y² − (dxz + dyz)/2 − dz² is −0.77, with z along the axis of Vzz; V7's d orbitals hold 3.08 electrons, and dxy + dx²−y² − (dxz + dyz)/2 − dz² is −0.66, with z along the axis of Vzz. These counts move charge from anions to cations, so they compare only between sites with like neighbours, and to about 0.03 electron. A positive imbalance makes Vzz more positive, but uneven p orbitals, which aren't counted, often outweigh it.", "Where the asymmetry is near 1, Vzz's sign and axis say little.", "The remaining notes are on the crystal's structure and ground state.", "The magnetic order is undecided, since the lowest states are too close to rank with confidence.", "The electrons with a U may settle in several states, and this is the lowest that a search found in this cell."]}, "run_times": {"this_property": ["r²SCAN+U single point with electric field gradients (32 atoms, 112 k-points, spin-polarised): 4.2 min on 16 vCPUs (AMD EPYC).", "r²SCAN+U single point (32 atoms, 112 k-points, spin-polarised): 5.0 min on 16 vCPUs (AMD EPYC).", "Together these used 2.5 vCPU-hours."]}}